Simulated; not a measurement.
{"series": "H that takes the H off one passivated site (at H106, a dangling bond on Ge, backed by two Si and one Ge) in a stack of SiO₂ on relaxed Si₀.₇₅Ge₀.₂₅(001), by that H", "what_changes": "that H", "about": "These values are gathered from the members' own records, and the series may have further members that aren't given here. A pair of members is compared in the methods that have both. The methods disagree on it if two put it in opposite orders, each by more than any stated margin, and it's otherwise too close to tell if one is within that margin. Signs are counted likewise. A percentage is null where the mean size is within the margin. Agreement between methods doesn't show that they're right.", "quantities": [{"quantity": "the barrier from the start, in eV", "methods_and_checks": ["Plane-wave PAW DFT, with waves that fade out about a cutoff of 510 eV and end at 561, the one k-point (¼, ¼, ¼) and 0.01 eV of Gaussian smearing. A learned potential proposed each route, and r²SCAN and HSE06 each relaxed its ends and its elastic band, unless a member's note says otherwise. The other hybrids are single points on HSE06's path, and the other functionals on r²SCAN's. Each member has its own lowest route, so the partner atoms can differ, as well as what the series changes. A route has a start and an end. Each is this route's own local minimum, with the reactants or the products side by side, and their lowest form can lie well under it. A site alone was relaxed once from the clean stack's structure, with no search for lower forms. Against 10 measured activation energies of H₂'s reaction with dangling bonds and of the H's loss, with zero-point terms, HSE06 was 0.35 eV off on average (16% of their size). That missed our marks, but beat predicting no change between like cases. The others' mean misses were: HISS 0.36 eV (17%), r²SCAN 0.39 eV (18%). At the Si and Ge of a channel, its barriers counted from H₂ in the gas were on average 0.33 eV too low (21%), and its energies to free an H atom 0.48 eV too high (18%). Some of the measured barriers count from H₂ dissolved in the oxide, which could move that first error by 0.1 eV (6%) either way. Those are all in Si, SiGe, SiC or SiO₂, and no other material's, passivant's or step's energy was checked. On SiO₂ on relaxed Si₀.₇₅Ge₀.₂₅(001): The alloy's order has two planes of pure Si and two of half Ge in turn, which a trend with depth will follow."], "members": [{"member": "H in a bond of the channel, with the charge +1", "note": "The step is Ge–H + H in a bond of the channel → bare Ge + H₂, in a cell of charge +1.", "HSE06": 1.11, "HISS": 1.35, "r²SCAN": 0.99}, {"member": "a proton on an anion", "note": "The step is Ge–H + H on an anion → bare Ge + H₂, in a cell of charge +1. In r²SCAN another route's start, with the reactants placed otherwise, lies 0.52 eV under this one's, so the barrier from there is that much higher.", "HSE06": 0.32, "HISS": 0.4, "r²SCAN": 0.23}], "agreement": {"margin": 0.05, "all methods": {"on_each_member's_sign": {"agree": 2, "disagree": 0}, "on_each_pair's_order": {"agree": 1, "disagree": 0}}, "HISS against HSE06": {"on_each_member's_sign": {"agree": 2, "disagree": 0}, "on_each_pair's_order": {"agree": 1, "disagree": 0}, "mean_difference": 0.16, "mean_absolute_difference_as_percent_of_the_mean_size": 22.4, "mean_absolute_difference_in_changes_between_members_as_percent_of_their_mean_size": 20.3}, "r²SCAN against HSE06": {"on_each_member's_sign": {"agree": 2, "disagree": 0}, "on_each_pair's_order": {"agree": 1, "disagree": 0}, "mean_difference": -0.105, "mean_absolute_difference_as_percent_of_the_mean_size": 14.7, "mean_absolute_difference_in_changes_between_members_as_percent_of_their_mean_size": 3.8}}}, {"quantity": "the reverse barrier, in eV", "methods_and_checks": ["Plane-wave PAW DFT, with waves that fade out about a cutoff of 510 eV and end at 561, the one k-point (¼, ¼, ¼) and 0.01 eV of Gaussian smearing. A learned potential proposed each route, and r²SCAN and HSE06 each relaxed its ends and its elastic band, unless a member's note says otherwise. The other hybrids are single points on HSE06's path, and the other functionals on r²SCAN's. Each member has its own lowest route, so the partner atoms can differ, as well as what the series changes. A route has a start and an end. Each is this route's own local minimum, with the reactants or the products side by side, and their lowest form can lie well under it. A site alone was relaxed once from the clean stack's structure, with no search for lower forms. Against 10 measured activation energies of H₂'s reaction with dangling bonds and of the H's loss, with zero-point terms, HSE06 was 0.35 eV off on average (16% of their size). That missed our marks, but beat predicting no change between like cases. The others' mean misses were: HISS 0.36 eV (17%), r²SCAN 0.39 eV (18%). At the Si and Ge of a channel, its barriers counted from H₂ in the gas were on average 0.33 eV too low (21%), and its energies to free an H atom 0.48 eV too high (18%). Some of the measured barriers count from H₂ dissolved in the oxide, which could move that first error by 0.1 eV (6%) either way. Those are all in Si, SiGe, SiC or SiO₂, and no other material's, passivant's or step's energy was checked. On SiO₂ on relaxed Si₀.₇₅Ge₀.₂₅(001): The alloy's order has two planes of pure Si and two of half Ge in turn, which a trend with depth will follow."], "members": [{"member": "H in a bond of the channel, with the charge +1", "note": "The step is Ge–H + H in a bond of the channel → bare Ge + H₂, in a cell of charge +1.", "HSE06": 0.42, "HISS": 0.58, "r²SCAN": 0.26}, {"member": "a proton on an anion", "note": "The step is Ge–H + H on an anion → bare Ge + H₂, in a cell of charge +1. In r²SCAN another route's start, with the reactants placed otherwise, lies 0.52 eV under this one's, so the barrier from there is that much higher.", "HSE06": 0.44, "HISS": 0.47, "r²SCAN": 0.46}], "agreement": {"margin": 0.05, "all methods": {"on_each_member's_sign": {"agree": 2, "disagree": 0}, "on_each_pair's_order": {"agree": 0, "disagree": 1}}, "HISS against HSE06": {"on_each_member's_sign": {"agree": 2, "disagree": 0}, "on_each_pair's_order": {"agree": 0, "disagree": 0, "too_close_to_tell": 1}, "mean_difference": 0.095, "mean_absolute_difference_as_percent_of_the_mean_size": 22.1, "mean_absolute_difference_in_changes_between_members_as_percent_of_their_mean_size": null}, "r²SCAN against HSE06": {"on_each_member's_sign": {"agree": 2, "disagree": 0}, "on_each_pair's_order": {"agree": 0, "disagree": 0, "too_close_to_tell": 1}, "mean_difference": -0.07, "mean_absolute_difference_as_percent_of_the_mean_size": 20.9, "mean_absolute_difference_in_changes_between_members_as_percent_of_their_mean_size": null}}}, {"quantity": "the reaction energy, in eV", "methods_and_checks": ["Plane-wave PAW DFT, with waves that fade out about a cutoff of 510 eV and end at 561, the one k-point (¼, ¼, ¼) and 0.01 eV of Gaussian smearing. A learned potential proposed each route, and r²SCAN and HSE06 each relaxed its ends and its elastic band, unless a member's note says otherwise. The other hybrids are single points on HSE06's path, and the other functionals on r²SCAN's. Each member has its own lowest route, so the partner atoms can differ, as well as what the series changes. A route has a start and an end. Each is this route's own local minimum, with the reactants or the products side by side, and their lowest form can lie well under it. A site alone was relaxed once from the clean stack's structure, with no search for lower forms. Against 10 measured activation energies of H₂'s reaction with dangling bonds and of the H's loss, with zero-point terms, HSE06 was 0.35 eV off on average (16% of their size). That missed our marks, but beat predicting no change between like cases. The others' mean misses were: HISS 0.36 eV (17%), r²SCAN 0.39 eV (18%). At the Si and Ge of a channel, its barriers counted from H₂ in the gas were on average 0.33 eV too low (21%), and its energies to free an H atom 0.48 eV too high (18%). Some of the measured barriers count from H₂ dissolved in the oxide, which could move that first error by 0.1 eV (6%) either way. Those are all in Si, SiGe, SiC or SiO₂, and no other material's, passivant's or step's energy was checked. On SiO₂ on relaxed Si₀.₇₅Ge₀.₂₅(001): The alloy's order has two planes of pure Si and two of half Ge in turn, which a trend with depth will follow."], "members": [{"member": "H in a bond of the channel, with the charge +1", "note": "The step is Ge–H + H in a bond of the channel → bare Ge + H₂, in a cell of charge +1.", "HSE06": 0.69, "HISS": 0.77, "r²SCAN": 0.73}, {"member": "a proton on an anion", "note": "The step is Ge–H + H on an anion → bare Ge + H₂, in a cell of charge +1. In r²SCAN another route's start, with the reactants placed otherwise, lies 0.52 eV under this one's, so the barrier from there is that much higher.", "HSE06": -0.12, "HISS": -0.07, "r²SCAN": -0.23}], "agreement": {"margin": 0.05, "all methods": {"on_each_member's_sign": {"agree": 2, "disagree": 0}, "on_each_pair's_order": {"agree": 1, "disagree": 0}}, "HISS against HSE06": {"on_each_member's_sign": {"agree": 2, "disagree": 0}, "on_each_pair's_order": {"agree": 1, "disagree": 0}, "mean_difference": 0.065, "mean_absolute_difference_as_percent_of_the_mean_size": 16.0, "mean_absolute_difference_in_changes_between_members_as_percent_of_their_mean_size": 3.7}, "r²SCAN against HSE06": {"on_each_member's_sign": {"agree": 2, "disagree": 0}, "on_each_pair's_order": {"agree": 1, "disagree": 0}, "mean_difference": -0.035, "mean_absolute_difference_as_percent_of_the_mean_size": 18.5, "mean_absolute_difference_in_changes_between_members_as_percent_of_their_mean_size": 18.5}}}]}